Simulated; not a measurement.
{"formula": "WTe2", "space_group": "P-6m2", "property": "dielectric response", "method": {"name": "r²SCAN perturbation theory for the field, and r²SCAN+rVV10 finite displacements for the vibrations, at 0 K", "program": "dft", "known_error": "In our tests against measurements, in r²SCAN, electronic permittivities over 5, in transition metals' compounds, were typically 16% too high (12 crystals), and static ones under 20 in those compounds were 13% off (10, mostly measured at room temperature)."}, "notes": ["In our tests on crystals that have gaps under 1.5 eV and no Pb or Bi, the electronic permittivity was up to 40% off.", "The indices and the reflectance, at normal incidence, hold well below the gap and above the vibrations, and the polarisability is by Clausius and Mossotti's relation. A single permittivity is a mean over directions, and the single index and the reflectance follow from the mean electronic permittivity. The principal indices are listed lowest first, and the birefringence is their spread.", "Tensors have x along a and y in the plane of a and b, and a Born tensor is that of the atom at its site's listed position, with a row for each direction of the field. An element's sites are numbered in the structure's order.", "The listed frequencies are harmonic, at Γ and transverse, with each degenerate set given once. Stability away from Γ wasn't calculated.", "The values leave out spin–orbit coupling.", "The remaining notes are on the crystal's structure and ground state.", "Without spin–orbit coupling, a narrow gap in r²SCAN+rVV10 of a compound of Sb, Te, Hg or Tl can be too wide as well as too narrow.", "With spin–orbit coupling a gap in r²SCAN+rVV10 is usually too narrow, so it needn't be nearer the real one than the gap without."], "caution": "Some of these results are doubtful; see the notes after them.", "values": {"static_permittivity": 14.2, "electronic_permittivity": 13.5, "ionic_permittivity": 0.64, "refractive_index": 3.68, "principal_refractive_indices": [2.584, 4.12, 4.12], "birefringence": 1.536, "reflectance_below_the_gap": 0.328, "electronic_polarisability_Å3_per_formula_unit": 15.4, "static_permittivity_tensor": [[17.9, 0, 0], [0, 17.9, 0], [0, 0, 6.76]], "electronic_permittivity_tensor": [[17.0, 0, 0], [0, 17.0, 0], [0, 0, 6.68]], "born_charges_e": [{"site": "W1", "mean": -2.0, "tensor": [[-2.53, 0, 0], [0, -2.53, 0], [0, 0, -0.96]]}, {"site": "W2", "mean": -1.99, "tensor": [[-2.51, 0, 0], [0, -2.51, 0], [0, 0, -0.95]]}, {"site": "Te1", "mean": 0.99, "tensor": [[1.26, 0, 0], [0, 1.26, 0], [0, 0, 0.47]]}, {"site": "Te2", "mean": 0.99, "tensor": [[1.25, 0, 0], [0, 1.25, 0], [0, 0, 0.47]]}, {"site": "Te3", "mean": 1.0, "tensor": [[1.26, 0, 0], [0, 1.26, 0], [0, 0, 0.48]]}], "infrared_active_frequencies_cm-1": [19, 28, 124, 181, 200, 200, 245, 247], "permittivity_that_each_adds": [0.0, 0.0, 0.0, 0.0, 0.12, 0.49, 0.03, 0.0], "other_optical_frequencies_cm-1": [6, 25, 123, 124, 181, 183, 200, 247], "highest_polar_longitudinal_frequency_cm-1": 247}, "structure": {"cell": {"a": 3.538, "c": 22.061}, "sites": [["W", "1a", 0, 0, 0], ["W", "2h", "1/3", "2/3", 0.3222], ["Te", "2g", 0, 0, 0.2406], ["Te", "2g", 0, 0, 0.4038], ["Te", "2h", "1/3", "2/3", 0.0816]], "relaxed_in": "r²SCAN+rVV10", "starting_structure": "a calculated one from the Alexandria database"}, "ground_state": {"method": "r²SCAN+rVV10", "program": "dft", "energy_above_hull_meV_per_atom": 42, "magnetic_order": "none"}, "notes_on_the_results": {"notes": ["The least direct gap is only 1.10 eV in r²SCAN+rVV10, whose gaps are usually too narrow, so the electronic permittivity and the figures that grow with it may be too large. In our tests r²SCAN's ε∞ was 7% above measurement in GaAs, but 29% in Cu₂O, whose band edge has d states.", "Of the 0.64 that the ions add to the mean permittivity, 0.49 comes from the vibration at 200 cm⁻¹ (kinetic energy 58% W and 42% Te) and 0.12 from that at 200 cm⁻¹ (58% W and 42% Te). The polar vibrations' mean frequency, weighted by what each adds and taken over inverse squares, is 201 cm⁻¹.", "The lowest optical vibration's kinetic energy is 58% Te and 42% W, and the highest one's 58% W and 42% Te.", "The lowest frequency is too near zero to tell whether the crystal would distort, since for such a vibration a real one under 20 cm⁻¹ can't be told from an imaginary one.", "In this method a strain lowers the structure's energy, so it is mechanically unstable, and these values are for it undistorted.", "The remaining notes are on the crystal's structure and ground state.", "The crystal lies 42 meV per atom above another structure of this formula, one from the Materials Project in space group Pmn2_1."]}, "run_times": {"this_property": ["r²SCAN+rVV10 finite-difference Γ-point phonons with their ground state (9 atoms, 162 k-points): 2.4 min on 16 vCPUs (AMD EPYC).", "r²SCAN DFPT permittivity and Born charges with their ground state (9 atoms, 162 k-points, 1,936-point k-mesh for the field's response in a reduced basis): 6.2 min on 16 vCPUs (AMD EPYC).", "Together these used 2.3 vCPU-hours."]}}